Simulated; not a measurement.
{"formula": "Nb2CrRh9", "space_group": "P4/mmm", "property": "altermagnetism and spin splitting", "method": {"name": "r²SCAN", "program": "dft", "known_error": "Its classing of a given order agreed with a second analysis for all 137 antiferromagnets in our tests, so it is as sure as the calculated order and structure."}, "notes": ["The remaining notes are on the crystal's structure and ground state.", "r²SCAN puts the magnetic metals Cr, Fe and Co too low in energy beside many of their compounds, so one that has been made can seem unstable, most of all where that element is among its competing phases.", "r²SCAN can give a metal moments that are too large, or that the real one lacks, and can choose the wrong order."], "caution": "The crystal's structure or ground state is in some doubt; see the notes after the results.", "values": {"is_altermagnet": false, "largest_spin_moment_within_a_sphere_μB": 2.67}, "structure": {"cell": {"a": 3.843, "c": 11.512}, "sites": [["Nb", "2g", 0, 0, 0.3301], ["Cr", "1a", 0, 0, 0], ["Rh", "1c", 0.5, 0.5, 0], ["Rh", "2e", 0, 0.5, 0.5], ["Rh", "2h", 0.5, 0.5, 0.3321], ["Rh", "4i", 0, 0.5, 0.163]], "relaxed_in": "r²SCAN", "starting_structure": "a calculated one from the Alexandria database"}, "ground_state": {"method": "r²SCAN", "program": "dft", "energy_above_hull_meV_per_atom": 24, "magnetic_order": "antiferromagnetic", "kind_of_order_is_decided_in_this_method": false}, "notes_on_the_results": {"notes": ["In the calculated order, spins are parallel out to 10.87 Å, and opposed in all of the Cr–Cr pairs at 11.51 Å and in none at 11.53 Å. The real crystal's pattern can be another.", "It isn't an altermagnet, since a translation takes one spin's atoms to the other's, which makes the two spins' bands the same at every k-point. None of the orders that were searched is one.", "The remaining notes are on the crystal's structure and ground state.", "The magnetic order is undecided, since the lowest states are too close to rank with confidence."]}}